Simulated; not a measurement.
{"formula": "Ta3NbSe2", "space_group": "P4mm", "property": "orbital make-up of the electronic states", "method": {"name": "r²SCAN+rVV10, with Löwdin's projections of the states", "program": "our DFT code", "known_error": "In our tests on 61 crystals, our DFT code and VASP agreed within 0.05 eV on a centre and 1 point on a share nine times in ten, but another choice of orbitals often changes a share by 10 to 60% of itself, and typically moves a centre by 0.1 eV, or by 0.3 for an early metal's d and 0.7 for a metal's p."}, "notes": ["Our DFT code projects the states on free atoms' orbitals, made orthogonal by Löwdin's method, and our own script averages over energy, so counts and shares are approximate.", "A shell's centre is the mean energy of the middle 80% of its filled states, over all its element's atoms, and its marks are the means around their 10% and 90% points. Its count includes its share of the bonds, so a formally empty shell has one too.", "Energies are from the Fermi level, and states are counted down to −17 eV. A shell may have gaps between its marks, so its centre is a mean and needn't be a level. Weight in a distant band can pull a mark far out, and the centre too.", "Densities of states are of both spins, and are converged to about 5%, except beside narrow peaks and in dips. Those at the Fermi level are averaged over about 0.1 eV, so beside a steep edge they take in its tail.", "The rest of the states lies in shells that aren't named, such as most elements' outer s, or in no orbital, as between the atoms. Most metals' empty p shells aren't projected on, so their neighbours' counts and shares take in part of that weight.", "These states are calculated without spin–orbit coupling, which would split Se 4p and Ta 5d."], "values": {"filled_shells": {"Ta 5d": {"electrons_per_atom": 4.0, "centre_eV": -2.54, "lower_mark_eV": -5.4, "upper_mark_eV": -0.9}, "Nb 4d": {"electrons_per_atom": 4.3, "centre_eV": -2.95, "lower_mark_eV": -7.0, "upper_mark_eV": -0.7}, "Se 4p": {"electrons_per_atom": 4.3, "centre_eV": -5.01, "lower_mark_eV": -7.0, "upper_mark_eV": -2.5}}, "states_at_the_fermi_level_per_eV_per_atom": 0.58, "mean_states_per_eV_per_atom_in_ranges_from_the_fermi_level": {"−1.5 to 0 eV": 0.56, "−0.3 to 0 eV": 0.39, "0 to 0.3 eV": 0.78, "0 to 1.5 eV": 0.66}, "shares_at_the_fermi_level_percent": {"Ta 5d": 54, "Nb 4d": 32, "Se 4p": 8, "the rest": 6}, "states_at_the_fermi_level_per_eV_per_atom_of_its_element": {"Ta 5d": 0.63, "Nb 4d": 1.12, "Se 4p": 0.14}}, "structure": {"cell": {"a": 3.372, "c": 9.945}, "sites": [["Ta", "1a", 0, 0, 0], ["Ta", "1a", 0, 0, 0.3169], ["Ta", "1b", 0.5, 0.5, 0.1536], ["Nb", "1b", 0.5, 0.5, 0.8326], ["Se", "1a", 0, 0, 0.7157], ["Se", "1b", 0.5, 0.5, 0.4388]], "relaxed_in": "r²SCAN+rVV10", "starting_structure": "a calculated one, made by putting other elements into a structure from the Materials Project or the Crystallography Open Database and relaxing it with the learned potential PET-OMat"}, "ground_state": {"method": "r²SCAN+rVV10", "program": "our DFT code", "energy_above_hull_meV_per_atom": 7, "magnetic_order": "none"}, "notes_on_the_results": {"notes": ["Within 1.5 eV of the Fermi level the density of states, per eV and atom and averaged over about 0.1 eV, is highest (0.93) at −1.10 eV. It stays above half of that from −2.68 to −0.83 eV, which reaches beyond those 1.5 eV. Within 1.5 eV of the Fermi level it is lowest (0.29) at −0.55 eV."]}, "run_times": {"this_property": ["Our DFT code, r²SCAN+rVV10 single point with density of states (6 atoms, 484 k-points, 2,527-point k-mesh for the density of states): 20 s on 16 vCPUs (AMD EPYC)."]}}